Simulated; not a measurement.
{"series": "Ir in the voids of amorphous mononitrides", "what_changes": "the metal", "about": "These values are gathered from the members' own records, and the series may have further members that aren't given here. A pair of members is compared in the methods that have both. The methods disagree on it if two put it in opposite orders, each by more than any stated margin, and it's otherwise too close to tell if one is within that margin. Signs are counted likewise. A percentage is null where the mean size is within the margin. Agreement between methods doesn't show that they're right.", "quantities": [{"quantity": "the mean solution energy of an extra atom that was put into a void, against its element, in eV", "methods_and_checks": ["Plane-wave PAW DFT, on paths that a learned potential proposed, in cells of 100 to 120 atoms that learned potentials quenched. The other methods are single points on them, and PBEsol's and RPBE's are scaled to their own volumes. This missed its check. It rests on three loose measurements of Cu's activation energy, with a mark of 25% on average. The last probably includes the energy of solution, and our mean top over the element is 58% under it. We found no value that we could use for amorphous Ta–N, Ta–Si–N, Ti–Si–N, W–N or a carbide. In 32 scored cases in metallic glasses the same barrier was on average 53% off, and too low in all. So these single hops' barriers and rates shouldn't be taken for those of long-range diffusion. No solution energy was checked. Sites differ, so in nitrides and carbides a case's mean solution energy has a standard error of about 0.24 eV (34% of its typical size), and its mean barrier one of 0.23 eV (18%). In other hosts those are 0.16 eV (26%) and 0.18 eV (16%)."]}, {"quantity": "the mean barrier of the lowest single hop that was found from where it came to rest, in eV", "methods_and_checks": ["Plane-wave PAW DFT, on paths that a learned potential proposed, in cells of 100 to 120 atoms that learned potentials quenched. The other methods are single points on them, and PBEsol's and RPBE's are scaled to their own volumes. This missed its check. It rests on three loose measurements of Cu's activation energy, with a mark of 25% on average. The last probably includes the energy of solution, and our mean top over the element is 58% under it. We found no value that we could use for amorphous Ta–N, Ta–Si–N, Ti–Si–N, W–N or a carbide. In 32 scored cases in metallic glasses the same barrier was on average 53% off, and too low in all. So these single hops' barriers and rates shouldn't be taken for those of long-range diffusion. No solution energy was checked. Sites differ, so in nitrides and carbides a case's mean solution energy has a standard error of about 0.24 eV (34% of its typical size), and its mean barrier one of 0.23 eV (18%). In other hosts those are 0.16 eV (26%) and 0.18 eV (16%)."], "members": [{"member": "amorphous TiN", "note": "Its record has doubts on 1 of 4 places.", "r²SCAN": 2.01, "PBEsol": 2.05, "RPBE": 1.9}, {"member": "amorphous VN"}, {"member": "amorphous NbN", "note": "In 2 of 6 places it took a host atom's site. Its record has doubts on 4 of 6 places.", "r²SCAN": 1.88, "PBEsol": 1.9, "RPBE": 1.72}, {"member": "amorphous MoN", "note": "In 1 of 6 places it took a host atom's site.", "r²SCAN": 1.45, "PBEsol": 1.42, "RPBE": 1.33}, {"member": "amorphous TaN", "note": "Its record has doubts on 2 of 6 places.", "r²SCAN": 1.82, "PBEsol": 1.8, "RPBE": 1.63}, {"member": "amorphous WN", "note": "Its record has doubts on 5 of 6 places.", "r²SCAN": 1.78, "PBEsol": 1.64, "RPBE": 1.63}]}, {"quantity": "the mean energy at that hop's top, against the guest's element, in eV", "methods_and_checks": ["Plane-wave PAW DFT, on paths that a learned potential proposed, in cells of 100 to 120 atoms that learned potentials quenched. The other methods are single points on them, and PBEsol's and RPBE's are scaled to their own volumes. This missed its check. It rests on three loose measurements of Cu's activation energy, with a mark of 25% on average. The last probably includes the energy of solution, and our mean top over the element is 58% under it. We found no value that we could use for amorphous Ta–N, Ta–Si–N, Ti–Si–N, W–N or a carbide. In 32 scored cases in metallic glasses the same barrier was on average 53% off, and too low in all. So these single hops' barriers and rates shouldn't be taken for those of long-range diffusion. No solution energy was checked. Sites differ, so in nitrides and carbides a case's mean solution energy has a standard error of about 0.24 eV (34% of its typical size), and its mean barrier one of 0.23 eV (18%). In other hosts those are 0.16 eV (26%) and 0.18 eV (16%)."], "members": [{"member": "amorphous TiN", "note": "Its record has doubts on 1 of 4 places.", "r²SCAN": 2.93, "PBEsol": 2.83, "RPBE": 2.94}, {"member": "amorphous VN"}, {"member": "amorphous NbN", "note": "In 2 of 6 places it took a host atom's site. Its record has doubts on 4 of 6 places.", "r²SCAN": 2.6, "PBEsol": 2.49, "RPBE": 2.57}, {"member": "amorphous MoN", "note": "In 1 of 6 places it took a host atom's site.", "r²SCAN": 2.54, "PBEsol": 2.27, "RPBE": 2.57}, {"member": "amorphous TaN", "note": "Its record has doubts on 2 of 6 places.", "r²SCAN": 2.49, "PBEsol": 2.33, "RPBE": 2.43}, {"member": "amorphous WN", "note": "Its record has doubts on 5 of 6 places.", "r²SCAN": 2.39, "PBEsol": 2.06, "RPBE": 2.41}]}]}